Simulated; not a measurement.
{"formula": "BaIn2As2O7", "space_group": "R32", "property": "effective masses", "method": {"name": "r²SCAN without spin–orbit coupling or phonons, as the bare bands' conductivity masses, averaged over each edge's carriers at 300 K", "program": "The DFT code and BoltzTraP2 26.3.1", "known_error": "We have no test on bands as narrow as its holes', whose masses depend strongly on the functional, and whose real carriers often hop as small polarons, while in our tests the electrons' masses of 12 semiconductors were 8% off HSE06's."}, "notes": ["A carrier's mass is the harmonic mean over directions.", "The distance to the next band is the least at one k-point, among the states within 0.1 eV of the edge.", "Coordinates of k are in the reciprocal axes of the conventional cell.", "The remaining notes are on the crystal's structure and ground state.", "The gap in r²SCAN is typically 20 to 30% too narrow, by our tests."], "values": {"electron_mass_mₑ": 1.4, "electron_masses_by_direction_mₑ": {"in the ab plane": 1.6, "along c": 1.1}, "electron_density_of_states_mass_mₑ": 1.3, "effective_density_of_conduction_states_at_300_K_per_cm3": 3.5e+19, "conduction_bottom_at": "Γ", "distance_to_the_next_conduction_band_eV": 0.95, "hole_mass_mₑ": 5.3, "hole_masses_by_direction_mₑ": {"in the ab plane": 6.5, "along c": 3.9}, "hole_density_of_states_mass_mₑ": 13, "effective_density_of_valence_states_at_300_K_per_cm3": 1.2e+21, "valence_top_at": "zone-boundary point k = (0.5, 0, 0.5)", "distance_to_the_next_valence_band_eV": 0.0}, "structure": {"cell": {"a": 5.569, "c": 26.975}, "sites": [["Ba", "3a", 0, 0, 0], ["In", "6c", 0, 0, 0.4275], ["As", "6c", 0, 0, 0.2388], ["O", "3b", 0, 0, 0.5], ["O", "18f", 0.0423, 0.2964, 0.2716]], "relaxed_in": "r²SCAN", "starting_structure": "a calculated one from the Open Quantum Materials Database"}, "ground_state": {"method": "r²SCAN", "program": "dft", "energy_above_hull_meV_per_atom": 138, "magnetic_order": "none"}, "notes_on_the_results": {"notes": ["The valence band comes within 0.02 eV of its top at Γ too."]}, "run_times": {"this_property": ["r²SCAN single point with band energies, 2 runs (12 atoms, 32 k-points): 8 s (bands at 1 k-point) and 10 s (bands at 35 k-points) on 4 vCPUs (AMD EPYC).", "r²SCAN single point with band energies, 4 runs (12 atoms, 32 k-points): from 13 s (bands at 214 k-points) to 18 s (bands at 320 k-points) on 16 vCPUs (AMD EPYC), summing to 66 s.", "BoltzTraP2, band interpolation and Boltzmann transport (12 atoms, 4 bands, 408 irreducible k-points): 5 s on 4 vCPUs (Intel Xeon).", "Together these used 19 vCPU-minutes."]}}